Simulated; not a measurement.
{"property": "migration barrier, by several methods", "host": "Y2O3", "host_structure": "bixbyite", "defect": "interstitial Ar", "charge": 0, "unpaired_electrons": 0, "definition": "The highest point of the lowest path that was found on which the guest can travel without end in at least one direction, counted from the defect's lowest form (a form is a relaxed local minimum), at a fixed charge and spin. As for diffusion in equilibrium, the path needn't pass through that form, though a guest that starts there has to get out of it first. The guest may take a host atom's site while that atom stays beside it (within 3.3 Å for the lowest form, unless the path has a lower one, and about 4.7 Å on the way, or 0.3 Å more in the larger cell). It leaves out the energy to form the defect, and any trapping at others. That path is r²SCAN's, for travel in all three dimensions. Only this charge was tried. It needn't be the stable one at a given Fermi level.", "in_every_method": "The structures are r²SCAN's, in fixed supercells on the host's r²SCAN lattice, and the other methods' values are at those. A method shares the doubts of those that it builds on. There is no zero-point, thermal or spin–orbit term, and the two functionals have no added dispersion term. The values are for supercells with no spin polarisation, and a state with opposite moments on two parts of the defect can be lower.", "check_against_measurements": "The only measured barriers of interstitials in oxides were of H, Li and He in TiO₂, SnO₂ and In₂O₃. The methods agreed far better with each other than with those. The search can miss a lower form or path, which no later method would mend, and a measured barrier can include trapping or be along a harder direction.", "methods": [{"method": "r²SCAN", "program": "dft", "how": "Plane-wave PAW DFT, on the host's r²SCAN lattice, with the supercell fixed and all atoms free. Forms were relaxed from many starts and joined by climbing-image elastic bands, in r²SCAN at 420 eV, in 80 sites with one mean-value k-point. The search then went on from its low forms and hops in 320 sites with the Γ point. In all it took 83 relaxations and 32 bands in r²SCAN. r²SCAN's barrier is from single points on the deciding structures, at 520 eV with one mean-value k-point. Those runs were made earlier, and aren't among the times below.", "known_error": "It missed 5 measured barriers in oxides by 0.42 eV on average (at worst 1.16 too low).", "barrier_eV": 1.82}, {"method": "HSE06", "program": "dft", "how": "r²SCAN's value, plus the change from r²SCAN to HSE06 in self-consistent single points, in 80 sites at 520 eV with one mean-value k-point.", "known_error": "It missed 5 measured barriers in oxides by 0.44 eV on average (at worst 1.17 too low).", "barrier_eV": 1.8}, {"method": "RPA+ on r²SCAN's orbitals", "program": "dft", "how": "r²SCAN's value, plus the change from r²SCAN to exact exchange with random-phase correlation and a local short-range correction, evaluated once on r²SCAN's orbitals. That is for the whole cell of 80 sites at 500 eV, without the cores' correlation, at the one k-point (½, ½, 0).", "known_error": "It missed 5 measured barriers in oxides by 0.47 eV on average (at worst 1.16 too low). Another k-point moved its change by up to 0.24 eV in a test with a small gap, and by 0.03 or less in four others.", "barrier_eV": 1.88, "each_run_with_its_scf": ["16.3 minutes on 32 vCPUs, with 20 GiB", "15.7 minutes on 32 vCPUs, with 19 GiB"]}, {"method": "RPA+ on HSE06's orbitals", "program": "dft", "how": "HSE06's value, plus the change from HSE06 to exact exchange with random-phase correlation and a local short-range correction, evaluated once on HSE06's orbitals. That is for the whole cell of 80 sites at 500 eV, without the cores' correlation, at the one k-point (½, ½, 0).", "known_error": "It missed 5 measured barriers in oxides by 0.47 eV on average (at worst 1.16 too low). Other k-points moved its change by up to 0.05 eV in five hops in Si and Ge.", "barrier_eV": 1.88, "each_run_with_its_scf": ["18.7 minutes on 32 vCPUs, with 22 GiB", "24.5 minutes on 32 vCPUs, with 23 GiB"]}, {"method": "CCSD(T) embedded in RPA+", "program": "dft", "how": "The value in RPA+ on HSE06's orbitals, plus the change when coupled cluster with singles, doubles and perturbative triples replaces it for a region around the defect, in the same cell and at the same k-point. It keeps about 8 to 11 virtual natural orbitals for each occupied one, with an MP2 correction for more. The rest of the crystal stays in RPA+.", "known_error": "It missed 5 measured barriers in oxides by 0.46 eV on average (at worst 1.13 too low). A larger region or more virtual orbitals moved it by up to 0.03 eV in five simple closed-shell hops.", "why_null": "It wasn't run, since a region of whole shells, with all the nearest neighbours of the atoms that change, would have over about 48 occupied orbitals, the limit that was set for these machines' memory.", "barrier_eV": null}], "structures": {"about": "r²SCAN's places in the smaller cell, in Å, of the atoms near the change, at the minimum and then at the saddle, where like atoms are paired by nearness. The saddle needn't lie beside the minimum, so the arrows needn't show a single hop, and an atom's periodic image may be nearer to the guest than the place that is shown.", "unit_cell_ang": [[10.609, 0.0, 0.0], [0.0, 10.609, 0.0], [0.0, 0.0, 10.609]], "supercell_ang": [[0.0, 10.609, 0.0], [10.609, 0.0, 0.0], [0.0, 0.0, -10.609]], "atoms": ["Ar 0.00 0.00 0.00 → 1.19 1.45 1.34", "O 0.06 2.61 0.05 → -0.12 2.66 -0.13", "O 2.51 0.50 0.04 → 2.51 0.24 -0.13", "O -0.05 -0.07 2.61 → -0.15 -0.23 2.60", "O 2.48 2.94 2.51 → 2.54 3.13 2.60", "O -0.51 0.03 -2.51 → -0.41 0.07 -2.36", "O -0.04 -2.51 0.51 → -0.06 -2.35 0.40", "Y 1.20 1.44 3.77 → 1.20 1.45 3.92", "Y 1.27 1.55 -1.63 → 1.20 1.45 -1.63", "Y 1.63 -1.28 1.56 → 1.57 -1.28 1.46", "Y -1.56 -1.64 -1.27 → -1.45 -1.54 -1.20", "O -2.61 0.05 -0.06 → -2.48 0.08 -0.02", "Y -1.53 1.53 1.53 → -1.55 1.47 1.49", "O -0.42 2.83 2.95 → -0.44 2.82 2.99", "O 2.83 0.05 2.96 → 2.83 0.07 2.99", "Y 3.87 1.45 1.46 → 3.94 1.43 1.49", "Y 0.87 4.12 1.46 → 0.82 4.18 1.46"]}, "run_times": ["r²SCAN single point, in the DFT code, 2 runs (81 atoms): 10 to 11 s each on 16 vCPUs (AMD EPYC).", "HSE06 single point, in the DFT code, 2 runs (81 atoms): 49 to 52 s each on 16 vCPUs (AMD EPYC).", "RPA+ single point on r²SCAN's orbitals, in the DFT code, 2 runs (81 atoms): 944 to 978 s each on 32 vCPUs (AMD EPYC).", "RPA+ single point on HSE06's orbitals, in the DFT code, 2 runs (81 atoms): 1,124 to 1,470 s each on 32 vCPUs (AMD EPYC)."]}